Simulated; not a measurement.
{"formula": "Ti2MoSi6", "space_group": "C222", "property": "optical response and colour of a metal", "method": {"name": "r²SCAN", "program": "dft", "known_error": "In our tests on 21 metals, its reflectance near 633 nm missed the measured one by 4 percentage points in the median, but by 19 to 28 in copper, TiN and AuAl₂, and in an earlier test by 38 in VN."}, "notes": ["The spectrum is that of independent particles, without local fields or spin–orbit coupling. The free electrons' damping isn't calculated, but taken as 0.1 eV. The transitions between bands are smeared by 0.1 eV, and their lifetimes, which would smooth peaks and dips, are left out.", "A reflectance is a flat surface's at normal incidence, and the colour is that of its mirror reflection in daylight. They and ε are means over polarisations. The film is free-standing and has that mean ε, and the sunlight is AM1.5G. The sphere is far smaller than the wavelength, and a value for a range is a mean over photon energy. The dip is the lowest clear local minimum from 390 to 750 nm, and its place is only rough.", "The lowest plasmon is taken as the first energy at which ε₁ rises through zero with an ε₂ under 2, or under 5 if that zero is sharp. The strongest peak of energy loss can lie far higher. Over 8 eV ε₁ often grazes zero, so the plasmon can be many eV wide, and another zero could have counted. Its energy hasn't been tested against measurement."], "structure": {"cell": {"a": 4.684, "b": 8.126, "c": 6.483}, "sites": [["Ti", "4k", 0.25, 0.25, 0.6661], ["Mo", "2a", 0, 0, 0], ["Si", "4g", 0, 0.3343, 0], ["Si", "8l", 0.2361, 0.4203, 0.3326]], "relaxed_in": "r²SCAN", "starting_structure": "a calculated one from the Materials Project"}, "values": {"unscreened_plasma_energy_of_free_electrons_eV": 3.67, "least_unscreened_plasma_energy_over_polarisations_eV": 3.51, "polarisation_of_plasmon_and_onset": "none, as they are those of the mean ε", "lowest_plasmon_eV": 20.17, "interband_onset_eV": null, "reflectance_percent": {"450 nm": 48, "550 nm": 49, "633 nm": 44, "650 nm": 44}, "permittivity_at_633_nm": {"ε1": 15, "ε2": 14}, "dip_in_reflectance": {"wavelength_nm": 660, "reflectance_percent": 44}, "interband_ε2": {"0.5 eV": 37, "0.75 eV": 27, "1 eV": 23, "1.25 eV": 19, "1.5 eV": 17, "2 eV": 15, "3 eV": 18, "5 eV": 24}, "colour_CIELAB": {"L*": 75, "a*": -4, "b*": 0, "C*": 4}, "sunlight_absorbed_by_an_opaque_piece_percent": 50, "daylight_through_a_10_nm_film_percent": 21, "width_of_hyperbolic_range_eV": 0.0, "absorption_of_a_small_sphere_in_water_um2_per_um3": {"400 to 700 nm": 8.2, "700 to 1350 nm": 5.2}, "mean_interband_ε2_from_800_to_2500_nm": 24}, "ground_state": {"method": "r²SCAN", "program": "dft", "energy_above_hull_meV_per_atom": 12, "magnetic_order": "none"}, "notes_on_the_results": {"notes": ["The free electrons' plasma energy is 3.67 eV (3.6 along a, 3.5 along b and 3.9 along c). The mean ε₁ first rises through zero at 0.84 eV, but with an ε₂ of 27 that is too damped to count as a plasmon. The lowest zero that is sharp, or has little loss, is the plasmon at 20.17 eV.", "Up to 8 eV, the mean ε₂ of the transitions between bands has a local peak of 24 at 4.9 eV. It is already over 1 at 0.3 eV, the lowest energy that is looked at, so no onset is given. A clear window, in which it stays under 1 just above the plasmon, is looked for only where the plasmon lies under 5 eV.", "The absorption of a small sphere of it in water has no strong, clear peak between 0.5 and 5 eV, but rises to 22 μm² per μm³ by 5 eV. The sphere's plasmon needs ε₁ near −3.5 and a small ε₂.", "From 4.96 eV to 5.16 eV, ε₁ is negative for one polarisation and positive for another, and that is the widest of several such stretches. But to count as hyperbolic it has to be larger in size than ε₂ in both, and no such range is 0.05 eV wide. Within that stretch it comes nearest at 5.05 eV, where ε is 0.86 + 23i along a, 1.2 + 23i along b and −1.3 + 23i along c."]}, "run_times": {"this_property": ["r²SCAN single point with independent-particle optics (9 atoms, 480 k-points, 240-point k-mesh for the optics, 86 bands, k·p interpolation between the k-points): 70 s on 4 vCPUs (AMD EPYC)."]}}